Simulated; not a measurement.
{"formula": "Cu2V2O7", "space_group": "Fdd2", "property": "barrier to an ion's migration", "of": {"ion": "Cu", "charge": 2, "mechanism": "interstitial", "path": "the easiest"}, "method": {"name": "a search for hops in the learned potential PET-OMat, which gave no path to be calculated in r²SCAN", "program": "UPET 0.3.1 and ASE 3.30", "known_error": "For insulators' own interstitials we have compared only four barriers with measurements, and plain r²SCAN was 0.2 to 0.4 eV too low for F in three fluorites, and 0.06 for Ag in AgBr; none of those tests was on a magnet."}, "notes": ["Every barrier, place, length and energy here, but the perfect crystal's, comes from structures that the learned potential relaxed and DFT didn't.", "Within one search, any second potential only recalculates the energies, with no atom moved, and its figures aren't given here.", "The remaining notes are on the crystal's structure and ground state.", "A real form can lie above another if it is made at high pressure or temperature. DFT can also misrank two forms, as r²SCAN puts rutile above anatase, and hcp Co above bcc.", "r²SCAN can choose the wrong magnetic order, or give one to a crystal that really has none."], "caution": "The crystal's structure or ground state is in some doubt; see the notes after the results.", "values": {"barrier_eV": null}, "structure": {"cell": {"a": 8.594, "b": 20.524, "c": 6.371}, "sites": [["Cu", "16b", 0.1184, 0.0851, 0], ["V", "16b", 0.0958, 0.3002, 0.7309], ["O", "8a", 0, 0, 0.3985], ["O", "16b", 0.0562, 0.248, 0.2713], ["O", "16b", 0.0586, 0.3563, 0.5279], ["O", "16b", 0.0987, 0.0883, 0.7036]], "relaxed_in": "r²SCAN", "starting_structure": "a measured one from the Crystallography Open Database"}, "ground_state": {"method": "r²SCAN", "program": "dft", "energy_above_hull_meV_per_atom": 8, "magnetic_order": "antiferromagnetic"}, "notes_on_the_results": {"notes": ["No barrier is given, since the search in the learned potential found no path through the crystal among the hops of up to 6.1 Å that it screened. It dropped 12 of those, for lying over about 5 eV halfway or for sliding to another resting place. Longer hops, and paths by way of any but the lowest few resting places, weren't tried.", "The search ran in the learned potential PET-OMat, in a supercell of 66 atoms that repeats every 8.6 Å, with the crystal's lattice held. The interstitial and its saddles were then relaxed again in a cell of 264 atoms (16.4 Å), whose energies are given. The potential has no notion of charge.", "The interstitial can rest in several forms. Form A is at (0.20, 0.21, 0.34), with 4 O at 1.94 to 2.08 Å, 3 V at 2.86 to 3.28 Å and 2 Cu at 2.55 to 2.98 Å. Form B, which is 0.01 eV higher, is at (0.25, 0.25, 0.29), with 2 O at 1.80 Å, 1 more O at 2.20 Å and 2 Cu at 2.57 Å. Form C, which is as low, is at (0.24, 0.23, 0.16), with 3 O at 1.89 to 2.03 Å and 2 Cu at 2.54 to 2.68 Å. Form D, which is 0.18 eV higher, is a pair of Cu atoms 2.47 Å apart that share one Cu site. Form E, which is 0.17 eV higher, is a pair of Cu atoms 2.58 Å apart that share one Cu site. Form F, which is 0.21 eV higher, is at (0.11, 0.42, 0.09), with 3 O at 1.94 Å, 1 more O at 2.37 Å, 2 V at 2.77 to 2.83 Å and 2 Cu at 2.72 to 2.79 Å. Form G, which is 0.18 eV higher, is at (0.06, 0.46, 0.31), with 2 O at 1.89 Å, 3 more O at 2.28 to 2.74 Å, 3 V at 2.77 to 3.12 Å and 2 Cu at 2.56 to 2.87 Å.", "Energies are counted from the interstitial's lowest form. The interstitial's lowest hops are one from form A to form B, of 1.00 Å, with its saddle at 0.08 eV; one from form A to form D, in which 2 atoms move, but not in step, by 1.20 and 0.98 Å, at 0.18 eV; one from form E to form F, in which 2 atoms move, but not in step, by 1.07 and 1.03 Å, at 0.23 eV; one from form C to form B, of 0.86 Å in the bc plane, at 0.23 eV; one from form C to form G, of 0.93 Å, at 0.26 eV. Of 24 candidate hops, 6 were followed to a saddle.", "The remaining notes are on the crystal's structure and ground state.", "The crystal lies 8 meV per atom above another structure of this formula, a measured one (COD 9009357) in space group C2/c.", "Without a U, the gap in r²SCAN of a compound with moments on an open d shell can be several times too narrow."]}, "run_times": {"this_property": ["The learned potential PET-OMat, relaxations and nudged elastic bands for an interstitial's hops, then single points of the smaller cell in MACE-MPA-0 (67 atoms, at least 6 paths, minima and saddles relaxed again with 265 atoms): 9.8 min on 16 vCPUs (AMD EPYC)."]}}